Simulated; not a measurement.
{"formula": "Cd4OF6", "space_group": "P4_2/nmc", "property": "orbital make-up of the electronic states", "method": {"name": "r²SCAN, with Löwdin's projections of the states", "program": "our DFT code", "known_error": "In our tests on 61 crystals, our DFT code and VASP agreed within 0.05 eV on a centre and 1 point on a share nine times in ten, but another choice of orbitals often changes a share by 10 to 60% of itself, and typically moves a centre by 0.1 eV, or by 0.3 for an early metal's d and 0.7 for a metal's p."}, "notes": ["Our DFT code projects the states on free atoms' orbitals, made orthogonal by Löwdin's method, and our own script averages over energy, so counts and shares are approximate.", "A shell's centre is the mean energy of the middle 80% of its filled states, over all its element's atoms, and its marks are the means around their 10% and 90% points. Its count includes its share of the bonds, so a formally empty shell has one too.", "What a shell has below the lowest energy that is counted, as in the 2s bands of N, O and F, is left out, so its count can be short.", "In our tests against measurement (in arXiv:1505.05245 and arXiv:2007.11150), r²SCAN put the d states of Zn and Cd 1.6 to 3.2 eV too high.", "Energies are from the valence-band top, and states are counted down to −12 eV, or −17 for Cd 4d. A shell may have gaps between its marks, so its centre is a mean and needn't be a level. Weight in a distant band can pull a mark far out, and the centre too.", "The shares of the highest filled and the lowest empty state are means over any states that are degenerate with them. Those within 0.3 eV can differ, since a flatter band nearby can outweigh that state.", "The remaining notes are on the crystal's structure and ground state.", "The gap of an oxide of Zn, Cd, In or tetravalent Sn in r²SCAN is often half the real one."], "caution": "Some of these results are doubtful; see the notes after them.", "structure": {"origin_choice": 2, "cell": {"a": 7.508, "c": 5.411}, "sites": [["Cd", "8g", 0.25, 0.002, 0.053], ["O", "2a", 0.75, 0.25, 0.75], ["F", "4d", 0.25, 0.25, 0.3232], ["F", "8f", 0.5372, 0.4628, 0.25]], "relaxed_in": "r²SCAN", "starting_structure": "a measured one from the Crystallography Open Database"}, "values": {"filled_shells": {"Cd 4d": {"electrons_per_atom": 10.0, "centre_eV": -5.59, "lower_mark_eV": -6.3, "upper_mark_eV": -3.5}, "O 2p": {"electrons_per_atom": 5.3, "centre_eV": -0.89, "lower_mark_eV": -4.8, "upper_mark_eV": -0.1}, "F 2p": {"electrons_per_atom": 5.8, "centre_eV": -2.77, "lower_mark_eV": -5.3, "upper_mark_eV": -1.5}}, "shares_within_0.3_eV_of_the_valence_band_top_percent": {"O 2p": 62, "F 2p": 19, "Cd 4d": 14, "the rest": 5}, "shares_within_0.3_eV_of_the_conduction_band_bottom_percent": {"F 2p": 2, "O 2p": 1, "the rest": 96}, "shares_of_the_highest_filled_state_percent": {"O 2p": 57, "F 2p": 23, "Cd 4d": 16, "the rest": 4}, "shares_of_the_lowest_empty_state_percent": {"the rest": 99}}, "ground_state": {"method": "r²SCAN", "program": "our DFT code", "energy_above_hull_meV_per_atom": 0, "magnetic_order": "none"}, "notes_on_the_results": {"notes": ["The rest of the states lies in shells that aren't named, such as most elements' outer s, or in no orbital, as between the atoms. At the conduction-band bottom it is so large that the named shells are a poor description. Most metals' empty p shells aren't projected on, so their neighbours' counts and shares take in part of that weight.", "The remaining notes are on the crystal's structure and ground state.", "Learned potentials relaxed some other structures of this formula and put them higher, and DFT didn't calculate them, so one may still be lower."]}, "run_times": {"this_property": ["Our DFT code, r²SCAN single point with density of states (22 atoms, 80 k-points, 640-point k-mesh for the density of states): 27 s on 16 vCPUs (AMD EPYC)."]}}